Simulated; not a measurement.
{"formula": "K3SnIrCl8", "space_group": "Pmn2_1", "property": "electric field gradients and quadrupole couplings", "method": {"name": "r²SCAN+rVV10", "program": "dft", "known_error": "These runs use's own PAW data, which differ from the ground state's."}, "notes": ["The gradients are for atoms at rest. Vzz is the tensor's principal value of largest size. A coupling is the size of eQVzz/h, for the isotope's tabulated quadrupole moment Q (Stone, IAEA, INDC(NDS)-0833, 2021). A site's number counts its element's sites in the structure's order.", "Spin–orbit coupling is left out, which can move the gradients at and beside Sn and Ir. In our tests it moved some heavy elements' by next to nothing, and Bi's in Bi₂Se₃ by over half.", "The remaining notes are on the crystal's structure and ground state.", "In our tests on compounds of Rh, Ir, Pd, Pt or Au with oxygen or a halogen, the gap in r²SCAN+rVV10 was typically 30 to 50% narrower than HSE06's, which may itself be too wide.", "With spin–orbit coupling a gap in r²SCAN+rVV10 is usually too narrow, so it needn't be nearer the real one than the gap without."], "values": {"sites": {"K1": {"Vzz_1e21_V_per_m2": 1.09, "asymmetry": 0.11, "isotope": "39K", "quadrupole_coupling_size_MHz": 1.59, "highest_NQR_line_MHz": 0.796}, "K2": {"Vzz_1e21_V_per_m2": -1.23, "asymmetry": 0.19, "isotope": "39K", "quadrupole_coupling_size_MHz": 1.79, "highest_NQR_line_MHz": 0.901}, "Sn": {"Vzz_1e21_V_per_m2": -29.2, "asymmetry": 0.13}, "Ir": {"Vzz_1e21_V_per_m2": -1.51, "asymmetry": 0.67, "Vzz_axis": "towards a neighbouring Cl", "isotope": "191Ir", "quadrupole_coupling_size_MHz": 29.8, "highest_NQR_line_MHz": 16.0}, "Cl1": {"Vzz_1e21_V_per_m2": 17.2, "asymmetry": 0.05, "isotope": "35Cl", "quadrupole_coupling_size_MHz": 33.9, "highest_NQR_line_MHz": 17.0}, "Cl2": {"Vzz_1e21_V_per_m2": 15.4, "asymmetry": 0.03, "isotope": "35Cl", "quadrupole_coupling_size_MHz": 30.3, "highest_NQR_line_MHz": 15.2}, "Cl3": {"Vzz_1e21_V_per_m2": 19.3, "asymmetry": 0.08, "isotope": "35Cl", "quadrupole_coupling_size_MHz": 38.1, "highest_NQR_line_MHz": 19.1}, "Cl4": {"Vzz_1e21_V_per_m2": 20.6, "asymmetry": 0.14, "isotope": "35Cl", "quadrupole_coupling_size_MHz": 40.6, "highest_NQR_line_MHz": 20.4}, "Cl5": {"Vzz_1e21_V_per_m2": 16.6, "asymmetry": 0.11, "isotope": "35Cl", "quadrupole_coupling_size_MHz": 32.8, "highest_NQR_line_MHz": 16.4}, "Cl6": {"Vzz_1e21_V_per_m2": 20.6, "asymmetry": 0.08, "isotope": "35Cl", "quadrupole_coupling_size_MHz": 40.8, "highest_NQR_line_MHz": 20.4}}}, "structure": {"cell": {"a": 9.325, "b": 9.516, "c": 7.742}, "sites": [["K", "2a", 0, 0.1374, 0], ["K", "4b", 0.2401, 0.6247, 0.0766], ["Sn", "2a", 0, 0.9096, 0.4858], ["Ir", "2a", 0, 0.6919, 0.6665], ["Cl", "2a", 0, 0.1528, 0.5735], ["Cl", "2a", 0, 0.4709, 0.8307], ["Cl", "2a", 0, 0.5635, 0.4018], ["Cl", "2a", 0, 0.8158, 0.9288], ["Cl", "4b", 0.1946, 0.9352, 0.2868], ["Cl", "4b", 0.2539, 0.6889, 0.672]], "relaxed_in": "r²SCAN+rVV10", "starting_structure": "a calculated one from the Materials Project"}, "ground_state": {"method": "r²SCAN+rVV10", "program": "dft", "energy_above_hull_meV_per_atom": 45, "magnetic_order": "none"}, "notes_on_the_results": {"notes": ["By Löwdin's projections in the DFT code, Ir's d orbitals hold 7.76 electrons, and dxy + dx²−y² − (dxz + dyz)/2 − dz² is +0.05, with z along the axis of Vzz. These counts move charge from anions to cations, so they compare only between sites with like neighbours, and to about 0.03 electron. A positive imbalance makes Vzz more positive, but uneven p orbitals, which aren't counted, often outweigh it.", "The gradient at Ir is less sure than the known error says."]}, "run_times": {"this_property": ["r²SCAN+rVV10 single point with electric field gradients (26 atoms, 54 k-points): 38 s on 4 vCPUs (Intel Xeon).", "r²SCAN+rVV10 single point (26 atoms, 54 k-points): 31 s on 16 vCPUs (AMD EPYC).", "Together these used 11 vCPU-minutes."]}}